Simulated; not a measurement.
{"formula": "SrIrZnGa2", "space_group": "P4/mmm", "property": "optical response and colour of a metal", "method": {"name": "r²SCAN", "program": "dft", "known_error": "In our tests on 21 metals, its reflectance near 633 nm missed the measured one by 4 percentage points in the median, but by 19 to 28 in copper, TiN and AuAl₂, and in an earlier test by 38 in VN."}, "notes": ["The spectrum is that of independent particles, without local fields or spin–orbit coupling. The free electrons' damping isn't calculated, but taken as 0.1 eV. The transitions between bands are smeared by 0.1 eV, and their lifetimes, which would smooth peaks and dips, are left out.", "A reflectance is a flat surface's at normal incidence, and the colour is that of its mirror reflection in daylight. They and ε are means over polarisations. The film is free-standing and has that mean ε, and the sunlight is AM1.5G. The sphere is far smaller than the wavelength, and a value for a range is a mean over photon energy.", "These are the figures of the magnetic order that is given, and can change much with that order. The plasma energy and colour can be far off if the moments are false.", "The lowest plasmon is taken as the first energy at which ε₁ rises through zero with an ε₂ under 2, or under 5 if that zero is sharp. The strongest peak of energy loss can lie far higher. Over 8 eV ε₁ often grazes zero, so the plasmon can be many eV wide, and another zero could have counted. Its energy hasn't been tested against measurement."], "caution": "The crystal's structure or ground state is in some doubt; see the notes after the results.", "structure": {"cell": {"a": 4.771, "c": 4.865}, "sites": [["Sr", "1a", 0, 0, 0], ["Ir", "1d", 0.5, 0.5, 0.5], ["Zn", "1c", 0.5, 0.5, 0], ["Ga", "2e", 0, 0.5, 0.5]], "relaxed_in": "r²SCAN", "starting_structure": "a calculated one from the Alexandria database"}, "values": {"unscreened_plasma_energy_of_free_electrons_eV": 2.89, "polarisation_of_plasmon_and_onset": "none, as they are those of the mean ε", "lowest_plasmon_eV": 12.82, "interband_onset_eV": null, "reflectance_percent": {"450 nm": 44, "550 nm": 41, "633 nm": 39, "650 nm": 38}, "permittivity_at_633_nm": {"ε1": 13, "ε2": 10}, "interband_ε2": {"0.5 eV": 3.9, "0.75 eV": 4.7, "1 eV": 6.1, "1.25 eV": 7.0, "1.5 eV": 8.2, "2 eV": 10, "3 eV": 16, "5 eV": 8.7}, "colour_CIELAB": {"L*": 70, "a*": -1, "b*": -4, "C*": 4}, "sunlight_absorbed_by_an_opaque_piece_percent": 61, "daylight_through_a_10_nm_film_percent": 32, "width_of_hyperbolic_range_eV": 0.0, "absorption_of_a_small_sphere_in_water_um2_per_um3": {"400 to 700 nm": 9.1, "700 to 1350 nm": 4.5}, "mean_interband_ε2_from_800_to_2500_nm": 6.1}, "ground_state": {"method": "r²SCAN", "program": "dft", "energy_above_hull_meV_per_atom": 87, "magnetic_order": "ferromagnetic", "kind_of_order_is_decided_in_this_method": false}, "notes_on_the_results": {"notes": ["The mean ε₁ first rises through zero at 0.69 eV, but with an ε₂ of 6.9 that is too damped to count as a plasmon. The lowest zero that is sharp, or has little loss, is the plasmon at 12.82 eV.", "Up to 8 eV, the mean ε₂ of the transitions between bands has local peaks of 17 at 3.3 eV and 13 at 4.6 eV. It is already over 1 at 0.3 eV, the lowest energy that is looked at, so no onset is given. A clear window, in which it stays under 1 just above the plasmon, is looked for only where the plasmon lies under 5 eV.", "At 633 nm, depending on the polarisation, it reflects 41% across c and 33% along c, a contrast of 9 points by the unrounded values.", "Between 0.5 and 5 eV, a small sphere of it in water absorbs with its most prominent peak at 0.64 eV, where its cross-section for each volume is 9.2 μm² per μm³ and ε is −1.8 + 6.3i for the polarisation that absorbs most. By 5 eV that cross-section has risen further, to 62. The sphere's plasmon needs ε₁ near −3.5 and a small ε₂.", "From 3.50 eV to 4.52 eV, ε₁ is negative for one polarisation and positive for another. But to count as hyperbolic it has to be larger in size than ε₂ in both, and no such range is 0.05 eV wide. Within that stretch it comes nearest at 3.88 eV, where ε is −2.7 + 12i across c and 3.3 + 9.7i along c.", "The remaining notes are on the crystal's structure and ground state.", "DFT often gives a metal weak moments that the real one lacks, so this one's may not be real."]}, "run_times": {"this_property": ["r²SCAN single point with independent-particle optics (5 atoms, 768 k-points, 384-point k-mesh for the optics, 75 bands, k·p interpolation between the k-points, spin-polarised): 1.9 min on 4 vCPUs (Intel Xeon)."]}}